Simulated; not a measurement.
{"formula": "NbNi2TeSe", "space_group": "Pnma", "property": "electric field gradients and quadrupole couplings", "method": {"name": "r²SCAN+rVV10", "program": "our DFT code", "known_error": "In our tests on 74 crystals, 83 quadrupole couplings of various elements lay typically 10% from the measured ones, and within 25% four times in five, though small ones can be far off."}, "notes": ["The gradients are for atoms at rest. Vzz is the tensor's principal value of largest size. A coupling is the size of eQVzz/h, for the isotope's tabulated quadrupole moment Q (Stone, IAEA, INDC(NDS)-0833, 2021). A site's number counts its element's sites in the structure's order.", "Spin–orbit coupling is left out, which can move the gradients at and beside Te. In our tests it moved some heavy elements' by next to nothing, and Bi's in Bi₂Se₃ by over half."], "caution": "Some of these results are doubtful; see the notes after them.", "values": {"sites": {"Ni1": {"Vzz_1e21_V_per_m2": -3.16, "asymmetry": 0.65, "isotope": "61Ni", "quadrupole_coupling_size_MHz": 12.4, "highest_NQR_line_MHz": 6.62}, "Ni2": {"Vzz_1e21_V_per_m2": -3.01, "asymmetry": 0.48, "isotope": "61Ni", "quadrupole_coupling_size_MHz": 11.8, "highest_NQR_line_MHz": 6.11}, "Nb": {"Vzz_1e21_V_per_m2": -3.1, "asymmetry": 0.17, "Vzz_axis": "along b", "isotope": "93Nb", "quadrupole_coupling_size_MHz": 24.0, "highest_NQR_line_MHz": 3.99}, "Te": {"Vzz_1e21_V_per_m2": -11.2, "asymmetry": 0.15}, "Se": {"Vzz_1e21_V_per_m2": 13.5, "asymmetry": 0.02}}}, "structure": {"cell": {"a": 6.388, "b": 3.555, "c": 16.305}, "sites": [["Ni", "4c", 0.1027, 0.25, 0.1801], ["Ni", "4c", 0.2154, 0.25, 0.3208], ["Nb", "4c", 0.0913, 0.25, 0.7203], ["Te", "4c", 0.0909, 0.25, 0.9004], ["Se", "4c", 0.409, 0.25, 0.0999]], "relaxed_in": "r²SCAN+rVV10", "starting_structure": "a guess, made by putting other elements into another crystal's structure, and relaxing or resizing it with learned potentials"}, "ground_state": {"method": "r²SCAN+rVV10", "program": "our DFT code", "energy_above_hull_meV_per_atom": 8, "magnetic_order": "none"}, "notes_on_the_results": {"notes": ["By Löwdin's projections, Nb's d orbitals hold 4.30 electrons, and dxy + dx²−y² − (dxz + dyz)/2 − dz² is +0.03, with z along the axis of Vzz. These counts move charge from anions to cations, so they compare only between sites with like neighbours, and to about 0.03 electron. A positive imbalance makes Vzz more positive, but uneven p orbitals, which aren't counted, often outweigh it.", "The gradient at Ni1 and Ni2 is less sure than the known error says. In our repeats of gradients over 0.3 × 10²¹ V/m² that passed our other checks, our DFT code's and VASP's sizes differed by over a quarter at 17 of 48 sites of Ni and 12 of 44 of Ir, against 4% of all others.", "At Ni1, Ni2, Te and Se, a coarser mesh of k-points may change the gradient by up to a quarter, or by 0.04 × 10²¹ V/m² where it is small."]}, "run_times": {"this_property": ["Our DFT code, r²SCAN+rVV10 single point with electric field gradients, 2 runs (20 atoms): 31 s (224 k-points) and 44 s (504 k-points) on 16 vCPUs (Intel Xeon).", "Our DFT code, r²SCAN+rVV10 single point (20 atoms, 224 k-points): 45 s on 16 vCPUs (Intel Xeon).", "Together these used 32 vCPU-minutes."]}}